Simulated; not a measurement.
{"fragment": "Pt(PF3)3", "formula": "PtP3F9", "face": "Pt(111)", "about": "Part of a network of reactions for the thermal atomic layer deposition of Pt on itself. The slab was cut from the crystal at rev-vdW-DF2's lattice (a = 3.954 Å), and is 6.8 Å thick, with its lowest 50% of atoms held. In rev-vdW-DF2's tests of this slab with Cl, CO and an adatom, a finer k-mesh than the energies' moved an energy of adsorption by up to 0.02 eV (1.5%), a wider cell (where the site was the same) by 0.03 eV (1.7%), and more held layers by 0.04 eV (2.7%), where the percentages are of those energies' mean size.", "method": "Plane-wave PAW DFT. rev-vdW-DF2 made the structures and vibrations, from starts that learned potentials proposed, and r²SCAN+rVV10, optB88-vdW and RPBE are single points on those structures. optB88-vdW is close kin to rev-vdW-DF2, so their agreement shows little, and RPBE has no dispersion, so it binds large fragments too weakly. A star marks what is adsorbed. Each fragment is alone in its cell on a clean face, where a film that grows is crowded and rough. Energies are electronic, with no zero-point energy unless they say so. The slab is Pt100, with its lowest 50 atoms held, in a cell of 1.69 nm² by 25 Å, with a dipole correction. Its k-mesh is 2×2 shifted for structures and 2×2 shifted for energies, which are extrapolated from a Gaussian smearing of 0.2 eV. Each energy had a search for lower electronic states. rev-vdW-DF2's also tested for a magnet, and the other methods have spin only where it found one. Free molecules and solids were relaxed in rev-vdW-DF2 too, in cells and meshes of their own, and each method has one cutoff for them and the slab. Atoms count as bonded within 1.22 times the sum of their covalent radii plus 0.1 Å, and hollows of different stacking aren't told apart. Wavenumbers are with the slab held still, so by the reduced mass the stretch of a bond to one of its atoms is too low, by up to about half where that atom is much the lighter.", "search": "The learned potential PET-MAD relaxed 112 starts, which were made by docking it at random sites. It then tried 96 changes to the lowest. Another learned potential relaxed 144 more starts. DFT relaxed 5 of the proposed structures.", "known_errors": ["Against 9 binding energies of H, O and small molecules on Ru, Rh and Ir, derived from measurements, the mean absolute error was 0.33 eV (29% of the mean size) in rev-vdW-DF2, 0.49 (43%) in r²SCAN+rVV10, 0.33 (29%) in optB88-vdW and 0.29 (25%) in RPBE. In rev-vdW-DF2, all of them were too strong. RPBE's error is mostly that of NH₃ and two alkanes, which it binds too weakly or not at all. In rev-vdW-DF2, 7 differences between them of over 0.2 eV (0.61 on average) were 25% off, and 100% had the right sign. So rev-vdW-DF2 missed our pass mark (0.2 eV and 25%, with differences under 50% off and 85% right in sign). Trends between faces are barely tested. No measured case had a halogen, a precursor or a large ligand, or was on Mo or a compound.", "In all 26 whole reactions that were checked against tabulated enthalpies (of metal halides, carbonyls and RuO₄), all four methods put the way from the gaseous precursor to the film too far uphill, by a mean 1.6 to 1.9 eV a molecule (47% to 57% of the mean size). Their spread doesn't show this error, and how it's shared among the steps is unknown.", "A random 75 early fragments were searched again, about three times as hard and from another seed. In rev-vdW-DF2 that found a state over 0.1 eV lower (3% of a mean formation energy) in 6 of them, by at most 0.8 eV. The larger ones among them had had about 50 to 65 starts on PET-MAD, where later ones have 112."], "first_starts_that_became_something_else_on_PET-MAD": {"Pt(PF3)2* + PF3*": 44, "Pt(PF2)(PF3)2* + F*": 14, "Pt(PF2)(PF3)* + PF3* + F*": 13, "Pt(PF2)2F(PF3)* + F*": 8, "others": 13}, "formation_energy_eV": {"reaction": "Pt(solid) + 9 HF(g) + 3 PH3(g) → Pt(PF3)3* + 9 H2(g)", "rev-vdW-DF2": -7.32, "r²SCAN+rVV10": -8.45, "optB88-vdW": -7.83, "RPBE": -4.48, "range": "3.97 eV, 57% of their mean size (1.13 eV without RPBE)", "signs": "agree"}, "in_rev-vdW-DF2": {"bonded": "Pt to 3 Pt", "bonds_to_the_slab_Å": {"Pt1–Pt(s)": [2.7, 2.7, 2.7]}, "own_bonds_Å": {"Pt1–P3": 2.29, "F2–P3": 1.57, "P3–F4": 1.58, "P3–F5": 1.57, "Pt1–P7": 2.29, "F6–P7": 1.58, "P7–F8": 1.57, "P7–F9": 1.57, "Pt1–P11": 2.29, "F10–P11": 1.57, "P11–F12": 1.58, "P11–F13": 1.57}, "bader_charge_e": 0.29, "bader_charges_e": {"Pt1": -0.18, "F2": -0.8, "P3": 2.53, "F4": -0.79, "F5": -0.8, "F6": -0.79, "P7": 2.53, "F8": -0.8, "F9": -0.8, "F10": -0.8, "P11": 2.53, "F12": -0.79, "F13": -0.8}, "work_function_eV": {"clean": 5.94, "with_it": 5.49}, "d_band_centre_of_the_bonded_atoms_when_clean_eV": -2.17, "largest_move_of_a_slab_atom_Å": 0.08, "wavenumbers_cm-1": "20 28 29 39 40 41 61 62 74 74 75 101 151 152 152 179 179 189 189 189 211 315 315 329 353 362 362 468 468 488 799 800 827 827 842 856 858 867 868", "poses_and_their_eV_above_it_on_the_structures_mesh": [["Pt to 3 Pt", 0.0], ["Pt to 3 Pt", 0.16]], "structure_Å": "Pt1 0.00 0.00 2.16; F2 -1.20 3.01 3.15; P3 0.00 2.01 3.25; F4 0.00 1.82 4.81; F5 1.21 3.00 3.15; F6 1.57 -0.92 4.81; P7 1.74 -1.01 3.25; F8 2.00 -2.55 3.15; F9 3.20 -0.45 3.16; F10 -3.21 -0.44 3.16; P11 -1.74 -1.00 3.25; F12 -1.58 -0.91 4.81; F13 -2.01 -2.54 3.15; Pt(s) 1.45 0.84 0.04; Pt(s) 0.00 -1.68 0.04; Pt(s) -1.45 0.84 0.04"}, "doubts": ["Some of these results are doubtful; see the notes after them."], "notes_on_the_results": {"doubts": ["In DFT 2 of its 5 starts didn't stay whole, and the lowest of those became Pt(PF3)2* + PF3*, so this minimum may be a high and short-lived one, whose energy is no guide to how strongly the face binds it."]}, "run_times": ["a search for a fragment's poses with the learned potential PET-MAD (113 atoms): 1,213 s on 16 vCPUs (AMD EPYC).", "relaxations with a learned potential, and not DFT (113 atoms): 41 s on one shared H100.", "rev-vdW-DF2 relaxation of a slab, 6 runs (100 to 113 atoms): 124 to 785 s each on 16 vCPUs (AMD EPYC, Intel Xeon).", "rev-vdW-DF2 single point on a slab, with a search for lower electronic states, 3 runs (100 to 113 atoms): 39 to 912 s each on 16 vCPUs (AMD EPYC, Intel Xeon).", "r²SCAN+rVV10 single point on a slab, with a search for lower electronic states, 2 runs (100 to 113 atoms): 258 to 350 s each on 16 vCPUs (AMD EPYC).", "optB88-vdW single point on a slab, with a search for lower electronic states, 2 runs (100 to 113 atoms): 83 to 125 s each on 16 vCPUs (AMD EPYC).", "RPBE single point on a slab, with a search for lower electronic states, 2 runs (100 to 113 atoms): 164 to 174 s each on 16 vCPUs (Intel Xeon).", "rev-vdW-DF2 force constants of an adsorbate by finite differences in the DFT code, 3 runs (113 atoms): 878 to 1,300 s each on 16 vCPUs (AMD EPYC)."]}